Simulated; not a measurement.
{"material": "amorphous Zr₀.₉Ti₀.₁O₂ on Si", "family": "amorphous insulators on silicon, germanium and other cubic channels", "design": {"channel": "Si", "host": "Zr", "guest": "Ti", "share": 0.1, "nitrogen": 0}, "what": "one cell of amorphous Zr₀.₉Ti₀.₁O₂", "formula": "Ti3Zr30O66", "method": "Quenched from the melt with the learned potential PET-MAD, which also gave the vibrations, and relaxed with its cell in r²SCAN (our DFT code). The gap with vibrations is from one snapshot, so its difference from the gap at rest is noisy. A gap is at Γ. It passes over one filled level for every 20 anions, and up to as many empty ones that are spread over fewer than ten atoms. The optical permittivity is from r²SCAN in VASP.", "check_against_measurements": {"summary": "This method failed its check, against internal photoemission from one group on 12 channels and photoemission from seven groups on silicon. Between channels, a change in the insulator's conduction edge over the channel's valence edge was 0.68 eV off (root mean square), where 0.5 was allowed and predicting no change gives 0.70. A change of insulator was 0.69 eV off for electrons, against 0.64, and 0.87 for holes, against 0.92. Without silica, both were about twice as far off as predicting no change. Against internal photoemission, the conduction edges of insulators other than silica lay 0.5 eV too low on silicon, on average, and 0.5 eV too high on germanium. Barriers for holes were 0.7 eV too high on average, and Al₂O₃'s and HfO₂'s on silicon 0.9 to 2.3 eV too high. Nine of the alloy channels weren't compared, SiGe among them. The channel's gap, which the barrier for electrons subtracts, is unchecked, as are the density, the permittivity and the bonds.", "properties": {}}, "caveats": ["By our own rule, a cell is partly crystallised if its cations' strongest Bragg peak is over half a perfect crystal's. Glassy ones have 0.15 to 0.4 of it, and some lie between.", "The hybrid's gaps of these glasses can miss those of real films by about 2 eV either way. Silica's is 9.9 eV against a measured 8.9 (Afanas'ev and Stesmans, 2000)."], "quench_ps": 14.1, "partly_crystallised": false, "density_g_cm3": 5.217, "optical_permittivity_zz": 4.618, "gap_ev": {"r2scan": 3.908, "hse06": 5.14, "dielectric_dependent_pbe0": 5.58, "dielectric_dependent_pbe0_with_vibrations": 5.108}, "cations": {"Ti": {"anions_around": 5.667, "median_bond_angstrom": 1.995}, "Zr": {"anions_around": 6.6, "median_bond_angstrom": 2.134}}, "largest_force_left_ev_angstrom": 0.059, "structure_from_learned_potential": {"lattice_angstrom": [[10.771, 0.0, 0.0], [0.0, 10.771, 0.0], [0.0, 0.0, 10.771]], "sites_fractional": [["O", 0.0814, 0.0485, 0.1192], ["Zr", 0.1122, 0.1981, 0.541], ["Zr", 0.4315, 0.9204, 0.1518], ["O", 0.2102, 0.8748, 0.4398], ["O", 0.5207, 0.0315, 0.5115], ["O", 0.3419, 0.2353, 0.9106], ["O", 0.7551, 0.3633, 0.3641], ["Zr", 0.3386, 0.2266, 0.7249], ["O", 0.2301, 0.9445, 0.7915], ["O", 0.7768, 0.9784, 0.6384], ["Zr", 0.0508, 0.5471, 0.491], ["O", 0.6347, 0.7538, 0.9143], ["O", 0.8266, 0.1182, 0.4083], ["O", 0.4406, 0.7153, 0.3905], ["O", 0.344, 0.0179, 0.3083], ["Zr", 0.9548, 0.7366, 0.1297], ["O", 0.3665, 0.8337, 0.9535], ["O", 0.9589, 0.2143, 0.6781], ["Zr", 0.1523, 0.8573, 0.6224], ["O", 0.0236, 0.8283, 0.2667], ["O", 0.4167, 0.4146, 0.2143], ["Zr", 0.9219, 0.3785, 0.7591], ["O", 0.1633, 0.702, 0.7472], ["O", 0.8054, 0.0359, 0.9015], ["Zr", 0.6339, 0.7432, 0.3128], ["O", 0.4471, 0.0485, 0.7914], ["O", 0.3455, 0.8448, 0.6197], ["O", 0.4214, 0.6785, 0.7669], ["Zr", 0.4382, 0.2083, 0.4409], ["O", 0.8343, 0.9715, 0.1404], ["Zr", 0.1476, 0.9659, 0.2848], ["Zr", 0.9242, 0.1267, 0.0463], ["O", 0.5068, 0.2399, 0.6212], ["O", 0.9737, 0.5551, 0.1445], ["O", 0.0223, 0.5145, 0.6805], ["O", 0.4087, 0.4074, 0.7711], ["O", 0.8638, 0.5875, 0.4618], ["Zr", 0.7384, 0.889, 0.9959], ["O", 0.6645, 0.7046, 0.5152], ["O", 0.9214, 0.5197, 0.9045], ["O", 0.7321, 0.4553, 0.0965], ["Zr", 0.9293, 0.0366, 0.7427], ["Zr", 0.2862, 0.554, 0.7296], ["O", 0.0932, 0.1438, 0.35], ["O", 0.8863, 0.7826, 0.9517], ["Zr", 0.6211, 0.6122, 0.0367], ["Zr", 0.7157, 0.0376, 0.2845], ["O", 0.5324, 0.3005, 0.0486], ["Zr", 0.6901, 0.5036, 0.4815], ["Zr", 0.5048, 0.1402, 0.9613], ["O", 0.9694, 0.3024, 0.1781], ["Zr", 0.2859, 0.6776, 0.0369], ["O", 0.2905, 0.6205, 0.2048], ["O", 0.2065, 0.326, 0.106], ["Zr", 0.9854, 0.6845, 0.8175], ["O", 0.5891, 0.0013, 0.063], ["O", 0.2354, 0.5267, 0.9233], ["O", 0.7773, 0.8623, 0.3774], ["O", 0.2785, 0.3039, 0.4045], ["O", 0.2481, 0.8625, 0.1501], ["Zr", 0.1439, 0.3256, 0.2727], ["Zr", 0.3529, 0.392, 0.0219], ["O", 0.3496, 0.0526, 0.042], ["Zr", 0.6062, 0.0535, 0.6737], ["O", 0.7538, 0.7323, 0.1464], ["Ti", 0.8954, 0.432, 0.0576], ["O", 0.059, 0.0231, 0.59], ["Zr", 0.6179, 0.6803, 0.7283], ["Zr", 0.5992, 0.3551, 0.2322], ["O", 0.4477, 0.5601, 0.0142], ["Ti", 0.3963, 0.8676, 0.7832], ["Zr", 0.3515, 0.5363, 0.3574], ["Zr", 0.5988, 0.3809, 0.7516], ["O", 0.03, 0.7348, 0.5253], ["O", 0.6438, 0.5258, 0.8581], ["O", 0.1535, 0.5031, 0.3382], ["O", 0.5689, 0.5231, 0.6248], ["Zr", 0.1895, 0.9596, 0.978], ["O", 0.1076, 0.7597, 0.9906], ["O", 0.8105, 0.6893, 0.71], ["Zr", 0.8444, 0.7844, 0.5419], ["O", 0.5671, 0.87, 0.7178], ["O", 0.003, 0.3436, 0.4416], ["O", 0.518, 0.7487, 0.1441], ["O", 0.2913, 0.1262, 0.5649], ["Ti", 0.8775, 0.2573, 0.3324], ["O", 0.6255, 0.5552, 0.2997], ["O", 0.5636, 0.177, 0.2987], ["O", 0.0407, 0.0612, 0.8968], ["O", 0.775, 0.1939, 0.1845], ["O", 0.1846, 0.3159, 0.6794], ["O", 0.5179, 0.3878, 0.4208], ["O", 0.2559, 0.5577, 0.542], ["Zr", 0.4004, 0.892, 0.447], ["O", 0.9047, 0.2896, 0.9377], ["O", 0.557, 0.9196, 0.3031], ["O", 0.7679, 0.3938, 0.6557], ["O", 0.6283, 0.2002, 0.8179], ["O", 0.9783, 0.8541, 0.724]]}, "structure_after_r2scan": {"lattice_angstrom": [[10.758, 0.187, -0.2], [0.187, 10.752, -0.207], [-0.2, -0.207, 10.844]], "sites_fractional": [["O", 0.0795, 0.0546, 0.1189], ["Zr", 0.0941, 0.1905, 0.5497], ["Zr", 0.4338, 0.9276, 0.1512], ["O", 0.2111, 0.8813, 0.4373], ["O", 0.5139, 0.0232, 0.518], ["O", 0.3413, 0.2575, 0.9117], ["O", 0.77, 0.3566, 0.369], ["Zr", 0.334, 0.2361, 0.7241], ["O", 0.2252, 0.9473, 0.7889], ["O", 0.7686, 0.9735, 0.6328], ["Zr", 0.0519, 0.5435, 0.497], ["O", 0.6325, 0.7461, 0.9216], ["O", 0.8388, 0.1064, 0.4009], ["O", 0.4345, 0.7073, 0.3847], ["O", 0.3457, 0.0207, 0.311], ["Zr", 0.9393, 0.7482, 0.1332], ["O", 0.3671, 0.8421, 0.9518], ["O", 0.9403, 0.2029, 0.6737], ["Zr", 0.1512, 0.851, 0.6155], ["O", 0.0289, 0.8382, 0.2618], ["O", 0.437, 0.4294, 0.2204], ["Zr", 0.947, 0.3748, 0.7628], ["O", 0.1655, 0.7085, 0.7435], ["O", 0.7961, 0.0381, 0.8912], ["Zr", 0.6323, 0.7355, 0.3145], ["O", 0.4318, 0.0612, 0.7853], ["O", 0.3485, 0.8462, 0.6179], ["O", 0.4251, 0.6874, 0.7681], ["Zr", 0.4483, 0.2071, 0.4383], ["O", 0.8348, 0.9585, 0.1291], ["Zr", 0.1509, 0.9703, 0.2814], ["Zr", 0.9214, 0.1298, 0.0418], ["O", 0.5133, 0.2338, 0.6196], ["O", 0.969, 0.5659, 0.1432], ["O", 0.0256, 0.5225, 0.6862], ["O", 0.4079, 0.4071, 0.7468], ["O", 0.8633, 0.5843, 0.4739], ["Zr", 0.7313, 0.8945, 0.9777], ["O", 0.6598, 0.708, 0.5147], ["O", 0.9293, 0.5179, 0.9035], ["O", 0.7377, 0.4505, 0.0937], ["Zr", 0.9227, 0.0309, 0.7374], ["Zr", 0.2936, 0.5639, 0.733], ["O", 0.0896, 0.1481, 0.3523], ["O", 0.8814, 0.7795, 0.9515], ["Zr", 0.621, 0.6072, 0.0376], ["Zr", 0.7218, 0.0242, 0.2801], ["O", 0.5295, 0.2955, 0.0628], ["Zr", 0.6934, 0.501, 0.4862], ["Zr", 0.4928, 0.1449, 0.9629], ["O", 0.9663, 0.3028, 0.1768], ["Zr", 0.2928, 0.6849, 0.0374], ["O", 0.2779, 0.5981, 0.1869], ["O", 0.2044, 0.3348, 0.1158], ["Zr", 0.9924, 0.6838, 0.8214], ["O", 0.5867, 0.0019, 0.0621], ["O", 0.2356, 0.5356, 0.9174], ["O", 0.7818, 0.8509, 0.3759], ["O", 0.3037, 0.3208, 0.3792], ["O", 0.2535, 0.8642, 0.1487], ["Zr", 0.1421, 0.3239, 0.2783], ["Zr", 0.3489, 0.4032, 0.0418], ["O", 0.3426, 0.0609, 0.0424], ["Zr", 0.6013, 0.055, 0.6809], ["O", 0.7444, 0.7277, 0.1507], ["Ti", 0.9012, 0.436, 0.0571], ["O", 0.0538, 0.0153, 0.5892], ["Zr", 0.6218, 0.6801, 0.7354], ["Zr", 0.6124, 0.3488, 0.2377], ["O", 0.4485, 0.5571, 0.0052], ["Ti", 0.3926, 0.8748, 0.7853], ["Zr", 0.3412, 0.5338, 0.3529], ["Zr", 0.6074, 0.378, 0.7453], ["O", 0.0305, 0.7342, 0.5131], ["O", 0.6438, 0.5226, 0.8592], ["O", 0.1448, 0.505, 0.3382], ["O", 0.5747, 0.5254, 0.6262], ["Zr", 0.1849, 0.9589, 0.975], ["O", 0.1104, 0.7703, 0.9815], ["O", 0.8085, 0.6902, 0.7153], ["Zr", 0.8422, 0.7801, 0.5458], ["O", 0.572, 0.8795, 0.7462], ["O", 0.0103, 0.3442, 0.4498], ["O", 0.5021, 0.744, 0.1438], ["O", 0.2828, 0.1523, 0.5553], ["Ti", 0.8855, 0.2446, 0.3282], ["O", 0.6393, 0.5481, 0.3041], ["O", 0.5745, 0.1678, 0.3018], ["O", 0.0312, 0.0538, 0.8962], ["O", 0.7786, 0.1844, 0.1846], ["O", 0.1533, 0.3027, 0.7036], ["O", 0.5405, 0.377, 0.4256], ["O", 0.2542, 0.5545, 0.5454], ["Zr", 0.3997, 0.8871, 0.446], ["O", 0.9161, 0.2883, 0.9364], ["O", 0.5602, 0.9164, 0.3038], ["O", 0.7782, 0.3929, 0.6669], ["O", 0.616, 0.2045, 0.8267], ["O", 0.9735, 0.8467, 0.714]]}, "run_times": ["r²SCAN and HSE06 on the channel's crystal in our DFT code (8 atoms): 26 s on 16 vCPUs (Intel Xeon).", "melt, quench and vibrations of the glass with PET-MAD, 6 runs (99 atoms): 1,673 to 2,534 s each on 4 vCPUs (AMD EPYC, Intel Xeon).", "r²SCAN relaxation of the glass in our DFT code, 6 runs (99 atoms): 88 to 442 s each on 16 vCPUs (AMD EPYC, Intel Xeon).", "levels of the glass in our DFT code, once with HSE06 and twice with dielectric-dependent PBE0, 6 runs (99 atoms): 208 to 513 s each on 16 vCPUs (AMD EPYC, Intel Xeon).", "melt and quench of the insulator on the channel with PET-MAD, 10 runs (215 atoms): 408 to 1,411 s each on 16 vCPUs (AMD EPYC, Intel Xeon).", "r²SCAN relaxation of the stack in our DFT code, 10 runs (215 atoms): 114 to 451 s each on 16 vCPUs (AMD EPYC, Intel Xeon)."]}